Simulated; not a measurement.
{"formula": "Co6(P3O10)(P2O7)2", "space_group": "P2_1/m", "property": "band gap", "method": {"name": "HSE06, without phonons or spin–orbit coupling", "program": "dft", "known_error": "In our tests HSE06 left no gap in two magnets that are measured to have one of about 1 eV or more."}, "notes": ["The calculation keeps the crystal's symmetry, so it could miss a gap that needs orbitals or charges to order, or atoms to pair.", "The remaining notes are on the crystal's structure and ground state.", "r²SCAN+U can choose the wrong magnetic order, or give one to a crystal that really has none."], "caution": "The crystal's structure or ground state is in some doubt; see the notes after the results.", "structure": {"cell": {"a": 5.28, "b": 26.49, "c": 6.336, "beta": 106.97}, "sites": [["Co", "4f", 0.1408, 0.1855, 0.278], ["Co", "4f", 0.2176, 0.0545, 0.689], ["Co", "4f", 0.1805, 0.5977, 0.0882], ["P", "2e", 0.571, 0.25, 0.1031], ["P", "4f", 0.2766, 0.1691, 0.81], ["P", "4f", 0.312, 0.025, 0.2058], ["P", "4f", 0.3076, 0.6082, 0.6291], ["O", "2e", 0.3706, 0.25, 0.2328], ["O", "2e", 0.8622, 0.25, 0.2214], ["O", "4f", 0.0872, 0.1649, 0.9515], ["O", "4f", 0.1543, 0.1929, 0.5901], ["O", "4f", 0.1416, 0.0482, 0.9896], ["O", "4f", 0.182, 0.0295, 0.3872], ["O", "4f", 0.1299, 0.5958, 0.3968], ["O", "4f", 0.1398, 0.6263, 0.775], ["O", "4f", 0.4219, 0.1194, 0.8016], ["O", "4f", 0.4, 0.5286, 0.1731], ["O", "4f", 0.4114, 0.5542, 0.7309], ["O", "4f", 0.4649, 0.1417, 0.3677], ["O", "4f", 0.5217, 0.2033, 0.9447]], "relaxed_in": "r²SCAN+U (U = 2.3 eV on Co)", "starting_structure": "a calculated one from the Materials Project"}, "values": {"band_gap_eV": 0.0, "sizes_of_the_largest_moments_within_atomic_spheres_μB": {"Co": 2.84}}, "ground_state": {"method": "r²SCAN+U", "program": "dft", "energy_above_hull_meV_per_atom": 11, "band_gap_eV": 0.0, "magnetic_order": "antiferromagnetic", "kind_of_order_is_decided_in_this_method": false}, "notes_on_the_results": {"notes": ["The remaining notes are on the crystal's structure and ground state.", "The magnetic order is undecided, since the lowest states are too close to rank with confidence.", "The ground state's Fermi level lies about 0.1 eV below a gap of about 2.7 eV, with 2 holes between them for every 74 atoms. A functional without exact exchange, or a high symmetry, can spread out a carrier that the real crystal traps.", "The crystal comes out as a metal with its U, which suits insulators: a U favours moments, and an order of charges or orbitals that would open a gap can be missed."]}, "run_times": {"this_property": ["HSE06 single point with band energies, 2 runs (74 atoms, 10 k-points, bands at 3 k-points, spin-polarised): 6.0 to 8.2 min each on 32 vCPUs (Intel Xeon).", "PBEsol+U single point, 2 runs (74 atoms, 9 k-points, spin-polarised): 61 to 92 s each on 16 vCPUs (Intel Xeon).", "PBEsol+U search for the lowest filling of the orbitals (74 atoms, 9 k-points, spin-polarised, light settings): 48 min on 16 vCPUs (Intel Xeon).", "Together these used 21 vCPU-hours."]}}